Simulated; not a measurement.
{"material": "perovskite CaTiO₃ with 6 Zr for Ti in 8 formula units, with its cations in a quasi-random order, stress-free", "wanted": "its permittivity, soft modes and gap, as a capacitor's dielectric", "series": ["perovskite ATiO₃ with 6 Zr for Ti in 8 formula units, with its cations in a quasi-random order, stress-free: A changes", "perovskite CaTiO₃ with n times 1 Zr for Ti, with its cations in a quasi-random order, stress-free: the share changes", "perovskite CaTiO₃ with 6 M for Ti in 8 formula units, with its cations in a quasi-random order, stress-free: M changes"], "method": "Plane-wave PAW DFT in VASP 6.6.1 (a patched build, r10), at 0 K and without spin, in a neutral periodic cell, Ca₈Ti₂Zr₆O₂₄. It has a cutoff of 600 eV, mostly the GW potentials, a correction for Pulay stress, and 8 k-points, moved a quarter of a step off Γ. Its cations' order is the one in that cell whose pair correlations are nearest to a random alloy's. The learned potential PET-MAD searched for distortions from 34 shaken starts, and PBEsol relaxed its lowest 2 minima and went on from the lowest. As the cell repeats, its remaining Ti atoms form endless rows of sites under 4 Å apart. Each functional relaxed the atoms and the lattice itself, and went on downhill wherever a vibration at Γ was unstable, alone or with a strain, whose stiffness was taken from the learned potential. So only distortions with this cell's period were tried. Force constants are by central differences: along all 117 directions in PBEsol, and along the soft and polar ones (17 in r²SCAN+rVV10 and 20 in the LDA) in the others, with PBEsol's between the rest. Optical permittivities and Born charges are by perturbation theory, which VASP doesn't have for meta-GGAs. So each permittivity that is labelled r²SCAN+rVV10 has that functional's structure and forces, but PBEsol's optical part and Born charges on that structure. For fields of 1 MV/cm, the atoms are relaxed at fixed strain under the field's forces on their zero-field Born charges, with the symmetry that the field leaves. Gaps are on a finer mesh through Γ. A hybrid's is for the r²SCAN+rVV10 structure, as PBEsol's gap there plus the hybrid's change from it on a coarse mesh. The dielectric-dependent hybrid is PBE0 with its share of exact exchange set to 1 over PBEsol's mean optical permittivity there.", "definitions": "Permittivities are relative and at fixed strain, for one domain with classical ions at 0 K, and have no part from moving walls, hopping defects or carriers. a, b and c are the conventional axes of the ideal perovskite structure, as this cell deforms them. Where it shears them, values along a, b and c are along the three perpendicular directions that lie nearest to them. A mean is a third of the trace. A numerical range is for every force constant being 0.1 eV/Å² stiffer or softer, and a permittivity is given as over a value where a direction that carries a dipole is too flat to resolve. The permittivity between two fields is the change in electric displacement over the change in field, each applied to the relaxed cell. An axis's soft mode is the lowest transverse vibration that gives at least a tenth of the ions' permittivity along it, or else the one that gives most. Where several give about a tenth, a slight change in the forces can change which that is. A negative frequency is an imaginary one. A polar distortion is one that allows a polarisation which the ions on their ideal sites wouldn't, and may be only a dopant's off-centring. Shifts are from the nearest ideal sites, less the anions' mean shift. Their polarisation has no part from the electrons, and includes that of the atoms that move around a dopant or vacancy, which isn't ferroelectricity. Space groups hold within 0.012 Å, and coordinations are Hoppe's effective ones. A cell's framework is the bonds of the cations on Ti's sites, up to 1.3 times each one's mean length. The cell counts as its phase while it keeps most of the ideal framework's bonds, gains few others, and keeps roughly its shape, so it may be tilted, distorted, or rebuilt around a dopant.", "known_errors": ["Against measurements, where the first method is judged by marks that were set beforehand. In these checks alone, a cell with any polar distortion counts as having a 1/ε of 0, since none of the measured crystals is ferroelectric.", "1/ε of zirconates, hafnates, scandates and like perovskites at room temperature, in r²SCAN+rVV10, PBEsol and the LDA: 22 values are off by a mean 10%, 13% and 11%, or with signs −2.5%, −8% and −2.3% (mark 20%). That passes.", "1/ε between undoped oxides or their axes, in r²SCAN+rVV10, PBEsol and the LDA: 20 changes are off by 23%, 24% and 26% of their mean size (mark 50%); the sign is right in 20, 20 and 20 of 20 (mark 80%). That passes. Scored again afterwards, with each polar cell's own permittivity: 20 changes are off by 24%, 26% and 26% of their mean size; the sign is right in 20, 19 and 20 of 20.", "1/ε with doping or alloying, in rutile, perovskites and MgO, where Al in rutile has only a sign, in r²SCAN+rVV10, PBEsol and the LDA: 7 changes are off by 132%, 122% and 136% of their mean size (mark 50%); the sign is right in 8, 5 and 7 of 10 (mark 80%). That misses. Scored again afterwards, with each polar cell's own permittivity: 7 changes are off by 62%, 72% and 63% of their mean size; the sign is right in 8, 6 and 7 of 10.", "The permittivity in a field has no check against measurements for such oxides.", "Undoped oxides' soft modes at room temperature, in r²SCAN+rVV10, PBEsol and the LDA: 11 values are off by a mean 17%, 27% and 15%, or with signs −14%, −27% and −9% (mark 15%). That misses.", "Undoped oxides' lattice constants at room temperature, in r²SCAN+rVV10, PBEsol and the LDA: 12 values are off by a mean 0.2%, 0.3% and 1.2%, or with signs −0.2%, −0.3% and −1.2% (mark 0.5%). That passes.", "Undoped oxides' optical permittivity, which for the first method is PBEsol's on its structure, in r²SCAN+rVV10, PBEsol and the LDA: 7 values are off by a mean 15%, 16% and 15%, or with signs 15%, 16% and 15% (mark 10%). That misses.", "Undoped oxides' gaps, mostly optical ones, in HSE06, the dielectric-dependent hybrid, r²SCAN+rVV10, PBEsol and the LDA: 18 values are off by a mean 8%, 6%, 29%, 42% and 40%, or with signs −2.6%, 3.0%, −29%, −42% and −40% (mark 10%); 11 changes are off by 38%, 20%, 38%, 48% and 43% of their mean size (mark 50%); the sign is right in 10, 11, 10, 9 and 10 of 11 (mark 80%). That passes.", "Undoped CaTiO₃'s permittivity in r²SCAN+rVV10 is about 290 to 590 along its axes, against a measured 170 at room temperature (quoted by Železný and others).", "A ferroelectric cell's permittivity is that of one frozen domain. So a dopant or strain that makes it more polar can lower it here, and yet raise it at room temperature, by bringing the Curie point nearer. No such permittivity has a check against measurements.", "A finer k-mesh moved a soft mode's force constant by up to 0.1 eV/Å² in rutile, anatase and SrTiO₃, which is about 3% of a permittivity of 100, and 30% of one of 1,000. Equivalent axes can differ by as much. Four cases were repeated whole on finer meshes, which moved their gaps by under 1%.", "In the first 63 repeats in Quantum ESPRESSO, with other potentials, PBEsol's 1/ε differed by a median 3%. Soft crystals differed more: KTaO₃'s permittivity was about 330 here and 2,500 there, and BaO's 109 and 75.", "A doped cell is one arrangement, and not an average over them. So the arrangement, and the cell's shape, can decide the sign of a change, and of a trend with the share.", "The learned potential slightly favours polar forms. Of the first 135 cells that were searched again from another seed, two ended lower, by 1 and 4 meV per formula unit. "], "doubts": ["Some of these results are doubtful; see the notes after them."], "static_permittivity_along_a_b_c": {"r²SCAN+rVV10": [39.0, 41.8, 42.4], "LDA": [36.3, 39.5, 44.0]}, "mean_static_permittivity": {"r²SCAN+rVV10": 41.1, "LDA": 39.9}, "optical_permittivity_along_a_b_c": {"LDA": [5.01, 4.98, 4.83]}, "soft_mode_along_a_b_c_per_cm": {"r²SCAN+rVV10": [129, 124, 76], "LDA": [197, 121, 72]}, "its_share_of_the_ions'_permittivity": {"r²SCAN+rVV10": [0.13, 0.12], "LDA": [0.3, 0.1, 0.14]}, "gap_eV": {"r²SCAN+rVV10": 3.73, "LDA": 3.26, "HSE06": 4.94, "dielectric-dependent hybrid": 5.24}, "dielectric-dependent_hybrid's_share_of_exact_exchange": 0.203, "space_group": {"r²SCAN+rVV10": "P2_1, with a polar distortion", "PBEsol": "P2_1, with a polar distortion", "LDA": "P2_1, with a polar distortion"}, "a_b_c_A": {"r²SCAN+rVV10": [3.952, 3.952, 3.971], "LDA": [3.909, 3.909, 3.922]}, "angles_deg": {"r²SCAN+rVV10": [90.0, 90.0, 91.8], "LDA": [90.0, 90.0, 92.0]}, "volume_per_formula_unit_A3": {"r²SCAN+rVV10": 62.0, "LDA": 59.89}, "mean_polar_shift_of_Ti_along_a_b_c_A": {"r²SCAN+rVV10": [0.0, 0.0, 0.124], "LDA": [0.0, 0.0, 0.108]}, "polarisation_of_the_ions'_shifts_by_formal_charges_uC_per_cm2": {"r²SCAN+rVV10": 6.0, "LDA": 5.2}, "mean_angle_at_the_anions_that_join_octahedra_deg": {"r²SCAN+rVV10": 146.7, "LDA": 145.7}, "what_explains_them_in_r²SCAN+rVV10": {"by_element": {"Ca": {"mean_bond_A": 2.44, "shortest_bond_A": 2.287, "coordination": 6.5, "largest_shift_A": 0.37}, "Zr": {"mean_bond_A": 2.089, "shortest_bond_A": 2.064, "coordination": 6.0, "largest_shift_A": 0.03}, "Ti": {"mean_bond_A": 1.954, "shortest_bond_A": 1.836, "coordination": 5.3, "largest_shift_A": 0.13}, "O": {"largest_shift_A": 0.71}}, "framework's_bonds": {"ideal": 48, "lost": 0, "new": 0}, "valence_edge": {"over_the_mean_potential_at_the_oxygen_cores_eV": 121.55, "elements'_shares": {"O": 0.96}}, "conduction_edge": {"over_the_mean_potential_at_the_oxygen_cores_eV": 125.28, "elements'_shares": {"Ti": 0.76, "Zr": 0.13, "O": 0.09}}}, "changes": {"from": "perovskite CaTiO₃, stress-free", "1000 over the mean static permittivity": {"r²SCAN+rVV10": 22.3, "LDA": 19.9, "methods_agree_on_the_sign": "yes", "note": "In PBEsol this change is only an estimate, since a direction in the cell that it's compared with is too flat to resolve. With a force constant of 0.02 eV/Å² there, 1000 over that cell's permittivity is 0.2, but it could be from 0 to 0.9."}, "the permittivity between fields of ±1 MV/cm along the most polarisable axis": {"r²SCAN+rVV10": -148.9, "LDA": -104.8, "methods_agree_on_the_sign": "yes"}, "the gap, in eV": {"r²SCAN+rVV10": 0.89, "LDA": 0.84, "HSE06": 0.97, "dielectric-dependent hybrid": 1.38, "methods_agree_on_the_sign": "yes"}}, "r²SCAN+rVV10_structure": {"cell_A": [[7.904, -0.126, 0.0], [-0.126, 7.903, 0.0], [0.0, 0.0, 7.943]], "fractional_positions": {"Ca": "0.9750 0.0253 0.0052; 0.0069 0.9603 0.4982; 0.9626 0.5261 0.0064; 0.0288 0.4857 0.4970; 0.4712 0.0143 0.9970; 0.5374 0.9739 0.5064; 0.4931 0.5397 0.9982; 0.5250 0.4747 0.5052", "Zr": "0.2517 0.2502 0.2516; 0.2483 0.2498 0.7516; 0.2519 0.7501 0.2488; 0.2481 0.7499 0.7488; 0.7489 0.2486 0.2508; 0.7511 0.2514 0.7508", "Ti": "0.7453 0.7456 0.2637; 0.7547 0.7544 0.7637", "O": "0.3325 0.2876 0.0021; 0.0010 0.3021 0.1931; 0.2027 0.9982 0.1871; 0.1675 0.2124 0.5021; 0.0003 0.3025 0.8157; 0.2008 0.9973 0.8159; 0.2222 0.6735 0.9986; 0.9897 0.7026 0.2897; 0.2992 0.5027 0.3159; 0.2778 0.8265 0.4986; 0.9891 0.7051 0.6963; 0.2973 0.5018 0.6871; 0.7123 0.1820 0.0002; 0.4997 0.1975 0.3157; 0.7990 0.9905 0.2920; 0.7877 0.3180 0.5002; 0.4990 0.1979 0.6931; 0.7963 0.9922 0.6993; 0.8055 0.7797 0.9881; 0.5109 0.7949 0.1963; 0.7037 0.5078 0.1993; 0.6945 0.7203 0.4881; 0.5103 0.7974 0.7897; 0.7010 0.5095 0.7920"}}, "notes_on_the_results": {"doubts": ["In r²SCAN+rVV10, PBEsol and the LDA the cell is polar, so its permittivity may be a frozen ferroelectric's, and far from that at room temperature."]}, "run_times": ["a search with the learned potential PET-MAD, 3 runs (20 to 40 atoms): 64 to 247 s each on 16 vCPUs (AMD EPYC).", "PBEsol relaxation in VASP, 3 runs (40 atoms): 251 to 415 s each on 32 vCPUs (AMD EPYC, Intel Xeon).", "PBEsol forces on displaced atoms in VASP, 7 runs (40 atoms): 1,666 to 2,435 s each on 32 vCPUs (AMD EPYC, Intel Xeon).", "r²SCAN+rVV10 relaxation in VASP (40 atoms): 1,312 s on 32 vCPUs (AMD EPYC).", "PBEsol permittivity and Born charges by perturbation theory in VASP, 2 runs (40 atoms): 1,500 to 2,795 s each on 32 vCPUs (AMD EPYC, Intel Xeon).", "r²SCAN+rVV10 forces on displaced atoms in VASP, 4 runs (40 atoms): 1,131 to 1,470 s each on 32 vCPUs (AMD EPYC, Intel Xeon).", "r²SCAN+rVV10 relaxation under constant forces in VASP, 2 runs (40 atoms): 1,288 to 1,721 s each on 32 vCPUs (AMD EPYC, Intel Xeon).", "r²SCAN+rVV10 levels on a fine mesh in VASP (40 atoms): 1,088 s on 32 vCPUs (AMD EPYC).", "PBEsol relaxation under constant forces in VASP, 2 runs (40 atoms): 364 to 471 s each on 32 vCPUs (AMD EPYC).", "PBEsol levels on a fine mesh in VASP, 2 runs (40 atoms): 478 to 678 s each on 32 vCPUs (AMD EPYC, Intel Xeon).", "LDA relaxation in VASP (40 atoms): 318 s on 32 vCPUs (AMD EPYC).", "LDA forces on displaced atoms in VASP, 4 runs (40 atoms): 286 to 1,187 s each on 32 vCPUs (AMD EPYC, Intel Xeon).", "LDA permittivity and Born charges by perturbation theory in VASP (40 atoms): 1,271 s on 32 vCPUs (AMD EPYC).", "LDA relaxation under constant forces in VASP, 2 runs (40 atoms): 338 to 358 s each on 32 vCPUs (AMD EPYC).", "LDA levels on a fine mesh in VASP (40 atoms): 404 s on 32 vCPUs (AMD EPYC).", "HSE06 single point in VASP, 3 runs (20 to 40 atoms): 455 to 1,032 s each on 32 vCPUs (AMD EPYC).", "dielectric-dependent hybrid single point in VASP (40 atoms): 1,159 s on 32 vCPUs (AMD EPYC).", "PBEsol relaxation in VASP, 4 runs (20 atoms): 86 to 145 s each on 16 vCPUs (AMD EPYC, Intel Xeon).", "PBEsol forces on displaced atoms in VASP, 4 runs (20 atoms): 560 to 636 s each on 16 vCPUs (AMD EPYC).", "r²SCAN+rVV10 relaxation in VASP, 2 runs (20 atoms): 630 to 686 s each on 16 vCPUs (AMD EPYC).", "PBEsol permittivity and Born charges by perturbation theory in VASP, 2 runs (20 atoms): 764 to 872 s each on 16 vCPUs (AMD EPYC).", "r²SCAN+rVV10 forces on displaced atoms in VASP, 5 runs (20 atoms): 498 to 1,066 s each on 16 vCPUs (AMD EPYC, Intel Xeon).", "LDA relaxation in VASP, 2 runs (20 atoms): 141 to 154 s each on 16 vCPUs (AMD EPYC).", "LDA forces on displaced atoms in VASP, 3 runs (20 atoms): 151 to 623 s each on 16 vCPUs (AMD EPYC).", "PBEsol levels on a fine mesh in VASP, 2 runs (20 atoms): 107 to 126 s each on 16 vCPUs (AMD EPYC, Intel Xeon)."]}